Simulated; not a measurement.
{"material": "SnSe₂ on HfS₂", "family": "stacked monolayers of unlike semiconductors", "design": {"first": "HfS2", "second": "SnSe2"}, "what": "The band offsets of one monolayer on another. The barrier for an electron is the second sheet's conduction edge less the first's, and for a hole the first's valence edge less the second's. Where a sheet's two faces are of different elements, the one named last faces the other sheet. A polar sheet's free structure may be given either way up. No sheet's stability was tested. Structures are Cartesian, in Å.", "method": "Each free sheet is relaxed in r²SCAN+rVV10 within its structure type, after a rough relaxation in PBEsol. Its band edges against the vacuum are HSE06's, with r²SCAN's shift by spin–orbit coupling. A slightly strained common cell, relaxed in r²SCAN+rVV10, adds the dipole that joining makes. It stands for a twisted or incommensurate stack, on which the spacing and binding depend. The sheets' mixing of states and screening of each other are left out, as are excitons, and an alloy is one ordered cell. All is in VASP, without spin polarisation.", "check_against_measurements": {"summary": "No barrier for electrons was scored against a measurement in this family. Five between dichalcogenides of Mo, W or Pt were missed by 0.07 eV on average (Baranowski 2017, Li 2021, Catanzaro 2023, Zhao 2024, Zhang 2025). The one that was found for another sheet, from MoS₂ into BN, is converted from two measurements for holes that disagree (Xing 2020, Huberich 2026), and the calculation is 1.3 eV under their mean. The barrier for holes failed its check, mostly through doubtful measurements that it missed by up to 2.8 eV, as from WSe₂ into SnS₂ (Zribi 2019). It was 0.4 to 0.5 eV too small into BN from three dichalcogenides (Ulstrup 2019, Sushko 2020, Magorrian 2022), and 0.4 too large from MoSe₂ into PbI₂ (Xiao 2020). From WS₂ into GaS it is 0.97 eV, against 0.58 for stoichiometric GaS and 0.92 for a sulphur-poor film (Lu 2021). The least change below is a guess from those misses. No binding energy was checked.", "properties": {"barrier for electrons": {"bar": "unchecked", "least_change_taken_as_resolved": "0.6 eV"}}, "failed": {"barrier for holes": "an error in a change of 1.12 eV, against a bar of 0.35 and 1.07 for predicting no change, mostly through three doubtful measurements among nine"}}, "caution": "Some of these results are doubtful; see the notes after them.", "first": {"name": "HfS2", "formula": "HfS2", "structure_type": "octahedra, like CdI₂", "edges_against_the_facing_vacuum_eV": {"r2SCAN": {"valence": -6.692, "conduction": -5.065}, "HSE06": {"valence": -6.999, "conduction": -4.911}, "HSE06_with_spin_orbit_shift": {"valence": -6.925, "conduction": -4.918}}, "edges_in_this_cell's_zone": ["Γ", "M"], "gap_eV": 2.007, "least_direct_gap_eV": 2.883, "vacuum_rise_from_far_to_facing_side_eV": 0.0, "before_relaxing": {"symbols": ["S", "Hf", "S"], "cell": [[3.6465, 0.0, 0.0], [-1.82325, 3.157962, 0.0], [0.0, 0.0, 16.877623]], "positions": [[-0.0, 2.105308, 7.0], [0.0, 0.0, 8.438812], [1.82325, 1.052654, 9.877623]]}, "relaxed": {"symbols": ["S", "Hf", "S"], "cell": [[3.628752, 0.0, 0.0], [-1.814376, 3.142591, 0.0], [0.0, 0.0, 16.875097]], "positions": [[-0.0, 2.095061, 7.0], [-0.0, 0.0, 8.437548], [1.814376, 1.04753, 9.875097]]}}, "second": {"name": "SnSe2", "formula": "SnSe2", "structure_type": "octahedra, like CdI₂", "edges_against_the_facing_vacuum_eV": {"r2SCAN": {"valence": -6.34, "conduction": -5.214}, "HSE06": {"valence": -6.574, "conduction": -5.08}, "HSE06_with_spin_orbit_shift": {"valence": -6.52, "conduction": -5.068}}, "edges_in_this_cell's_zone": ["Γ", "M"], "gap_eV": 1.452, "least_direct_gap_eV": 1.83, "vacuum_rise_from_far_to_facing_side_eV": -0.0, "before_relaxing": {"symbols": ["Se", "Sn", "Se"], "cell": [[3.7037, 0.0, 0.0], [-1.85185, 3.207498, 0.0], [0.0, 0.0, 16.922763]], "positions": [[-0.0, 2.138332, 7.0], [0.0, 0.0, 8.461381], [1.85185, 1.069166, 9.922763]]}, "relaxed": {"symbols": ["Se", "Sn", "Se"], "cell": [[3.819432, 0.0, 0.0], [-1.909716, 3.307725, 0.0], [0.0, 0.0, 17.158352]], "positions": [[-0.0, 2.20515, 7.0], [-0.0, 0.0, 8.579176], [1.909716, 1.102575, 10.158352]]}}, "alignment": "type I, with both carriers lowest in SnSe₂", "barriers_from_first_into_second_eV": {"electron": -0.197, "hole": -0.358}, "stack": {"principal_strains": [[0.0056, 0.0056], [-0.0055, -0.0055]], "spacing_A": 3.422, "rigid_binding_meV_per_A2": 13.18, "rise_of_second_sheet_by_the_dipole_eV": -0.047, "before_relaxing": {"symbols": ["S", "Hf", "S", "S", "Hf", "S", "S", "Hf", "S", "S", "Hf", "S", "S", "Hf", "S", "S", "Hf", "S", "S", "Hf", "S", "S", "Hf", "S", "S", "Hf", "S", "S", "Hf", "S", "S", "Hf", "S", "S", "Hf", "S", "S", "Hf", "S", "Se", "Sn", "Se", "Se", "Sn", "Se", "Se", "Sn", "Se", "Se", "Sn", "Se", "Se", "Sn", "Se", "Se", "Sn", "Se", "Se", "Sn", "Se", "Se", "Sn", "Se", "Se", "Sn", "Se", "Se", "Sn", "Se", "Se", "Sn", "Se", "Se", "Sn", "Se"], "cell": [[13.157481, 0.0, 0.0], [-6.57874, 11.394713, 0.0], [0.0, 0.0, 23.372449]], "positions": [[-1.51817, 9.057336, 7.0], [-3.036341, 10.518197, 8.437548], [-3.542398, 8.472992, 9.875097], [2.024229, 8.180819, 7.0], [0.506058, 9.64168, 8.437548], [0.0, 7.596476, 9.875097], [5.566628, 7.304303, 7.0], [4.048457, 8.765164, 8.437548], [3.542399, 6.719959, 9.875097], [9.109026, 6.427787, 7.0], [7.590855, 7.888648, 8.437548], [7.084798, 5.843443, 9.875097], [-0.506056, 5.55127, 7.0], [-2.024227, 7.012131, 8.437548], [-2.530285, 4.966926, 9.875097], [3.036343, 4.674754, 7.0], [1.518171, 6.135615, 8.437548], [1.012114, 4.09041, 9.875097], [6.578741, 3.798237, 7.0], [5.06057, 5.259098, 8.437548], [4.554513, 3.213894, 9.875097], [10.12114, 2.921721, 7.0], [8.602969, 4.382582, 8.437548], [8.096912, 2.337377, 9.875097], [0.506057, 2.045205, 7.0], [-1.012114, 3.506066, 8.437548], [11.63931, 1.460861, 9.875097], [4.048456, 1.168688, 7.0], [2.530285, 2.629549, 8.437548], [2.024228, 0.584344, 9.875097], [7.590855, 0.292172, 7.0], [6.072684, 1.753033, 8.437548], [-1.012113, 11.102541, 9.875097], [4.554514, 10.810369, 7.0], [9.615083, 0.876516, 8.437548], [2.530286, 10.226025, 9.875097], [-5.060569, 9.933852, 7.0], [0.0, 0.0, 8.437548], [6.072684, 9.349508, 9.875097], [4.695828, 7.766475, 16.372449], [3.599371, 9.665594, 14.793273], [2.502914, 7.766475, 13.214097], [7.985198, 5.867357, 16.372449], [6.888741, 7.766475, 14.793273], [5.792284, 5.867357, 13.214097], [-1.882913, 7.766475, 16.372449], [-2.97937, 9.665594, 14.793273], [-4.075827, 7.766475, 13.214097], [1.406457, 5.867357, 16.372449], [0.310001, 7.766475, 14.793273], [-0.786456, 5.867357, 13.214097], [4.695827, 3.968238, 16.372449], [3.599371, 5.867357, 14.793273], [2.502914, 3.968238, 13.214097], [7.985198, 2.069119, 16.372449], [6.888741, 3.968238, 14.793273], [5.792284, 2.069119, 13.214097], [11.274568, 0.17, 16.372449], [10.178111, 2.069119, 14.793273], [9.081654, 0.17, 13.214097], [-1.882913, 3.968238, 16.372449], [-2.97937, 5.867357, 14.793273], [9.081655, 3.968238, 13.214097], [1.406457, 2.069119, 16.372449], [0.31, 3.968238, 14.793273], [-0.786457, 2.069119, 13.214097], [4.695827, 0.17, 16.372449], [3.599371, 2.069119, 14.793273], [2.502914, 0.17, 13.214097], [1.406458, 9.665594, 16.372449], [6.888741, 0.17, 14.793273], [-0.786456, 9.665594, 13.214097], [-5.172283, 9.665594, 16.372449], [0.31, 0.17, 14.793273], [5.792285, 9.665594, 13.214097]]}, "relaxed": {"symbols": ["S", "Hf", "S", "S", "Hf", "S", "S", "Hf", "S", "S", "Hf", "S", "S", "Hf", "S", "S", "Hf", "S", "S", "Hf", "S", "S", "Hf", "S", "S", "Hf", "S", "S", "Hf", "S", "S", "Hf", "S", "S", "Hf", "S", "S", "Hf", "S", "Se", "Sn", "Se", "Se", "Sn", "Se", "Se", "Sn", "Se", "Se", "Sn", "Se", "Se", "Sn", "Se", "Se", "Sn", "Se", "Se", "Sn", "Se", "Se", "Sn", "Se", "Se", "Sn", "Se", "Se", "Sn", "Se", "Se", "Sn", "Se", "Se", "Sn", "Se"], "cell": [[13.157481, 0.0, 0.0], [-6.57874, 11.394713, 0.0], [0.0, 0.0, 23.452882]], "positions": [[-1.517364, 9.056088, 7.000513], [-3.036559, 10.517601, 8.428243], [-3.540007, 8.476733, 9.852847], [2.022718, 8.181074, 7.000536], [0.505804, 9.641151, 8.429841], [0.000592, 7.597126, 9.863444], [5.567442, 7.302657, 7.000097], [4.04807, 8.765463, 8.428811], [3.544852, 6.718322, 9.860113], [9.109981, 6.428873, 7.0], [7.590367, 7.888822, 8.428139], [7.087786, 5.844302, 9.858062], [-0.504703, 5.552359, 7.000547], [-2.024107, 7.011971, 8.429862], [-2.530264, 4.966517, 9.861459], [3.034724, 4.674275, 7.00004], [1.517938, 6.135861, 8.430444], [1.008904, 4.09029, 9.860085], [6.578769, 3.797938, 7.00079], [5.059842, 5.259459, 8.429031], [4.553264, 3.214478, 9.861045], [10.119703, 2.921524, 7.000426], [8.603138, 4.382929, 8.428985], [8.097093, 2.336783, 9.862082], [0.504657, 2.04658, 7.001009], [-1.011557, 3.506317, 8.429404], [11.637302, 1.458542, 9.853791], [4.048618, 1.170605, 7.000336], [2.530146, 2.629413, 8.429127], [2.021082, 0.58553, 9.849628], [7.591662, 0.291343, 7.000274], [6.072555, 1.752657, 8.428911], [-1.013598, 11.105678, 9.859518], [4.553325, 10.809284, 7.001028], [9.615403, 0.876649, 8.428867], [2.530696, 10.22254, 9.858272], [-5.059536, 9.934083, 7.00083], [0.000104, 5.2e-05, 8.427865], [6.073361, 9.348302, 9.847179], [4.695755, 7.766797, 16.452272], [3.597916, 9.664977, 14.866975], [2.500591, 7.768638, 13.276718], [7.984645, 5.866067, 16.452129], [6.889083, 7.76583, 14.868328], [5.787847, 5.867315, 13.278487], [-1.883508, 7.76663, 16.45172], [-2.979316, 9.665777, 14.867526], [-4.079423, 7.761911, 13.282144], [1.406794, 5.86683, 16.450677], [0.309547, 7.767231, 14.864903], [-0.785376, 5.866408, 13.27534], [4.696784, 3.967971, 16.452038], [3.601248, 5.867022, 14.866433], [2.505933, 3.96819, 13.277189], [7.984802, 2.069787, 16.452882], [6.888763, 3.967201, 14.866534], [5.793923, 2.066902, 13.276274], [11.274247, 0.170402, 16.452258], [10.176322, 2.069245, 14.867042], [9.082709, 0.173873, 13.278058], [-1.883423, 3.96805, 16.4515], [-2.97832, 5.866434, 14.866751], [9.081123, 3.969338, 13.276512], [1.407141, 2.069225, 16.452265], [0.309117, 3.967783, 14.865315], [-0.781643, 2.072291, 13.281336], [4.696573, 0.170036, 16.452173], [3.599852, 2.070729, 14.867189], [2.506847, 0.165886, 13.284656], [1.406432, 9.666829, 16.451449], [6.889319, 0.171231, 14.867134], [-0.785723, 9.662308, 13.277381], [-5.172215, 9.665536, 16.452345], [0.3106, 0.170467, 14.869557], [5.790048, 9.668926, 13.286435]]}}, "notes_on_the_results": {"warnings": ["One barrier is too near zero for this method to settle the type of alignment."]}, "run_times": ["r²SCAN+rVV10 relaxation of a free sheet in VASP, on 9×9 k-points (3 atoms): 265 s on 16 vCPUs (Intel Xeon).", "r²SCAN and HSE06 bands of a free sheet in VASP, on 18×18 k-points (3 atoms): 206 s on 16 vCPUs (Intel Xeon).", "r²SCAN bands of a free sheet with spin–orbit coupling in VASP, on 36×36 k-points (3 atoms): 525 s on 16 vCPUs (AMD EPYC).", "r²SCAN+rVV10 relaxation of a free sheet in VASP, on 8×8 k-points (3 atoms): 211 s on 16 vCPUs (AMD EPYC).", "r²SCAN and HSE06 bands of a free sheet in VASP, on 12×12 k-points (3 atoms): 139 s on 16 vCPUs (Intel Xeon).", "r²SCAN bands of a free sheet with spin–orbit coupling in VASP, on 24×24 k-points (3 atoms): 206 s on 16 vCPUs (AMD EPYC).", "r²SCAN+rVV10 search for the stack's spacing in VASP, on 2×2 k-points (75 atoms): 2,079 s on 60 vCPUs (Intel Xeon).", "r²SCAN+rVV10 relaxation of the stack in VASP, on 2×2 k-points (75 atoms): 1,054 s on 60 vCPUs (AMD EPYC).", "r²SCAN+rVV10 energy and dipole of the stack in VASP, on 2×2 k-points (75 atoms): 613 s on 60 vCPUs (AMD EPYC).", "r²SCAN+rVV10 energy and dipole of the stack's lower sheet in VASP, on 2×2 k-points (39 atoms): 355 s on 60 vCPUs (Intel Xeon).", "r²SCAN+rVV10 energy and dipole of the stack's upper sheet in VASP, on 2×2 k-points (36 atoms): 338 s on 60 vCPUs (Intel Xeon)."]}